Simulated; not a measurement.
{"defect": "interstitial H", "place": "0.0 Å into the SnO from interface 1, SnO(001) under amorphous Al₂O₃", "stack": "amorphous Al₂O₃ on SnO(001)", "series": ["interstitial H in a stack of amorphous Al₂O₃ on SnO(001), by its depth at interface 1, SnO(001) under amorphous Al₂O₃"], "model": "The clean cell has 221 atoms and is 10.7 × 10.7 Å in the plane. It repeats 15 Å of SnO and 13 Å of amorphous Al₂O₃, with no vacuum. The periodic stack has 15 Å of SnO(001), at its own lattice, and 13 Å of amorphous Al₂O₃, with two abrupt interfaces and no hydrogen. The glass was melted and quenched between the crystal's faces, with springs to keep the crystal whole, on the learned potential NEP89, and then annealed on the learned potential PET-MAD, while a restraint kept the layers from polarising along the normal. This one was chosen from 8 that r²SCAN+rVV10 relaxed, by their energies, gaps, built-in fields and odd coordinations. r²SCAN+rVV10 aged it by keeping whichever of 350 local disturbances lowered it, and relaxed its atoms and its period. Every Sn keeps its four O neighbours, and the outer ones' lone pairs face the glass. Three of those bond to Al, at 2.65 to 2.96 Å, and no other bond crosses. The disorder of so small a cell leaves a built-in field of about 0.2 V/nm in the SnO, in r²SCAN+rVV10. It is one model of many possible local structures.", "method": "Plane-wave PAW DFT in our DFT code, with waves that fade out about a cutoff of 510 eV and end at 561, the one k-point (¼, ¼, ¼) and 0.01 eV of Gaussian smearing. The meta-GGA r²SCAN and the screened hybrid HSE06 each relaxed all the atoms, at a fixed lattice. In this stack r²SCAN has rVV10 and HSE06 has D3(BJ), and the others have no dispersion. The learned potential PET-MAD, which knows no charge, relaxed 74 starts near this site and proposed 32 forms. Rough neutral single points, and then the relaxed states' orbitals, suggested which charges could be stable with the Fermi level between about -1.6 and 2.4 eV on HSE06's scale below. No charge past ±4 was tried, nor past ±2 in a cell that differs from the clean one only by an O atom or an added H. r²SCAN relaxed the likeliest forms, and some that were built by rule, with the charge +1, 0 or −1. In each charge that it held, it also relaxed any new form among the lowest two that another learned potential found from those forms and 32 or more distortions. That search had two rounds, whose starts and forms are counted together, repeats included. The second had more and other distortions, and handed up to twice as many forms to r²SCAN. In the end each charge's Gaussian was moved across the layers from the defect's centre, by its fitted dipole over that charge and by 4 Å at most. The dipole was fitted again there, and that correction is the one used unless it gave a lower energy. The forms were then ranked again. HSE06 relaxed the lowest of them and further starts, with the charge +1, 0 or −1. Each charge's lowest state was then solved again, in every functional, with a free spin and a search for lower electronic states. A charge counts only if it stays at the defect. Its periodic images are removed by this study's own solution of Komsa and Pasquarello's model, with a Gaussian charge and a fitted dipole between layers of calculated permittivity, lined up at the far atoms. As a check, HSE06 relaxed each state again in a cell of twice the area, without that search. A layer's band edges are calculated apart, in the same functional on a k-mesh, and lined up by the potential at its inner atoms. They are the bulk material's, and lack a thin layer's confinement, though a monolayer's are those of the lone sheet. A crystal's have r²SCAN's shift from spin–orbit coupling, which nothing else has, and a glass's lie in the tails of its bands. No energy has vibrations or temperature.", "known_errors": "Against 10 measured levels of dangling bonds at Si and SiC under SiO₂, HSE06 was 0.58 eV off on average (28% of the gap). That failed our check, as it did no better between like cases than predicting no change. On Si its +1/0 levels were on average 0.31 eV too low (28%), and its 0/−1 levels 0.13 eV too high (12%). On SiC those of a C adatom over a second-layer C, which may not be the measured centre, were 2.01 eV too high (62%). Against 46 measured levels of main-group defects in bulk crystals, placed in the middle of such stacks' channels, HSE06 gave a value for 43, and was 0.13 eV off on average (7% of the gap). That missed our marks, but beat predicting no change between like cases. Against 24 measured levels of transition metals placed likewise, HSE06 was 0.18 eV off on average (13% of the gap). That passed our check. Against 9 measured levels in insulators, which are less surely assigned, HSE06 gave a value for 7, and was 0.54 eV off on average (8% of the insulator's calculated gap), mostly too low. That missed our marks, but beat predicting no change between like cases. Against 36 measured valence offsets at insulators, HSE06 was 0.73 eV off on average (36% of their size), mostly too low. That missed our marks, but beat predicting no change between like cases. HSE06's isotropic hyperfine couplings were a median of 22% from 9 measured ones. That missed our marks, but beat predicting no change between like cases. A 4×4 k-mesh moved r²SCAN's formation energies of seven defects by up to 0.03 eV (about 1%) in a stack on Si that is 12 Å wide, and a Si vacancy's by 0.18 eV (about 5%) in one of 11 Å. The search for forms had one round unless the method says two, and it can miss a lower one, above all in a glass. After one round, a harder search put some charge over 0.1 eV lower in r²SCAN in 18 of 70 random defects, by 0.55 eV on average (19% of those formation energies) and up to 1.3. After two, a third round did so in 8 of 50 others, by 0.47 eV on average (23% of those formation energies) and up to 1.0. A state with fewer than two unpaired electrons had our DFT code's light search for lower electronic states, and its standard one lowered none of 180 such states. In 139 defects, VASP's r²SCAN levels on the same structures differed by 0.02 eV on average (0.8% of the first layer's HSE06 gap).", "notes": ["In HSE06 these atoms have left their sites in the clean stack, by up to 1.8 Å: in charge +1 and 0, O89. The energies and levels of such a charge include that rearrangement.", "In HSE06's charge 0 the H is no atom or hydride, but still a proton on an anion, and each electron beyond charge +1 lies on the stack's own atoms beside it.", "At a level outside the gap of SnO, one of the two charges would in time give its carrier to those bands. It stays at the defect here, since this thin cell's gap is wider or its own atoms hold it."], "conventions": "Edges, levels and orbitals count from each functional's own valence edge of SnO, where that layer comes nearest to the defect. A formation energy has the Fermi level there, and exchanges atoms with H₂ molecules. Atoms keep their numbers in the clean stack. The near atoms' places count from the defect's centre, with z across the layers. Each is at its periodic image nearest that, so a bond may cross the cell's edge. An IAO charge is an atom's charge in our DFT code's intrinsic atomic orbitals. A distortion includes any shift of whole layers against each other, which so small a cell can exaggerate.", "band_edges_eV": {"HSE06": {"SnO": {"valence": 0.0, "conduction": 0.24}, "amorphous Al₂O₃": {"valence": -2.99, "conduction": 2.45}}, "HISS": {"SnO": {"valence": 0.0, "conduction": 0.4}, "amorphous Al₂O₃": {"valence": -3.59, "conduction": 2.92}}, "TASK": {"SnO": {"valence": 0.0, "conduction": 0.43}, "amorphous Al₂O₃": {"valence": -2.58, "conduction": 3.54}}, "r²SCAN": {"SnO": {"valence": 0.0, "conduction": -0.01}, "amorphous Al₂O₃": {"valence": -2.33, "conduction": 1.96}}, "G₀W₀ from HSE06, in the bulk crystal, on HSE06's scale, with no like correction to the defect's levels": {"known_error": "G₀W₀'s edges aren't shown to be better than the hybrids'. It has no vertex terms or vibrations, its gap of Si is 1.41 eV, or 26% over the 1.12 measured at room temperature, and a start from r²SCAN made seven crystals' gaps 6 to 15% narrower.", "SnO": {"valence": -0.73, "conduction": 0.07}}}, "lowest held charges as the Fermi level rises through the gap of SnO": {"HSE06": ["+1"], "HISS": ["+1"], "TASK": ["+1", "−1"], "r²SCAN": ["+1"]}, "charge_transition_levels": [{"charges": "+1/0", "eV": {"HSE06": 0.61, "HISS": 0.69, "TASK": 0.61, "r²SCAN": 0.37}, "against SnO": {"over the conduction edge": ["HSE06", "HISS", "TASK", "r²SCAN"]}, "in_HSE06": {"both_charges_can_be_the_lowest": false, "from the edges of SnO, eV": {"over_valence": 0.61, "under_conduction": -0.37}, "from the edges of amorphous Al₂O₃, eV": {"over_valence": 3.6, "under_conduction": 1.83}, "eV in a cell of twice the area": 0.7}}, {"charges": "+1/−1", "eV": {"HISS": 0.42, "TASK": 0.39, "r²SCAN": 0.22}, "against SnO": {"over the conduction edge": ["HSE06", "HISS", "r²SCAN"], "in the gap": ["TASK"]}, "in_HSE06": {"both_charges_can_be_the_lowest": true, "mass_weighted_distortion_angstrom_root_u": 14.6, "note": "The two charges differ in their bonds, so the distortion and any relaxation energy include that rebonding, which may have a barrier.", "from the edges of SnO, eV": {"under_conduction": -0.23}, "from the edges of amorphous Al₂O₃, eV": {"over_valence": 3.46, "under_conduction": 1.98}, "eV in a cell of twice the area": 0.52}}, {"charges": "0/−1", "eV": {"HSE06": 0.33, "HISS": 0.16, "TASK": 0.17, "r²SCAN": 0.08}, "against SnO": {"over the conduction edge": ["HSE06", "r²SCAN"], "in the gap": ["HISS", "TASK"]}, "in_HSE06": {"both_charges_can_be_the_lowest": false, "mass_weighted_distortion_angstrom_root_u": 13.9, "note": "The two charges differ in their bonds, so the distortion and any relaxation energy include that rebonding, which may have a barrier.", "from the edges of SnO, eV": {"over_valence": 0.33, "under_conduction": -0.09}, "from the edges of amorphous Al₂O₃, eV": {"over_valence": 3.32, "under_conduction": 2.12}, "eV in a cell of twice the area": 0.35}}], "U = E(q+1) + E(q−1) − 2E(q), in eV, by q": {"0": {"HSE06": -0.28, "HISS": -0.53, "TASK": -0.44, "r²SCAN": -0.29}}, "charge_states": [{"charge": "+1", "in_HSE06": {"net_spin_moment_mu_B": 0, "atoms": [{"atom": "H222", "bonds_angstrom": {"O89": 0.978}, "iao_charge": 0.4}, {"atom": "Sn34", "bonds_angstrom": {"O88": 2.079, "O96": 2.209, "O83": 2.209}, "bond_angles_degrees": [77.5, 80.3, 114.5], "iao_charge": 0.82, "iao_charge_in_the_clean_stack": 0.83}, {"atom": "O89", "bonds_angstrom": {"H222": 0.978, "Sn43": 2.193, "Sn44": 2.215}, "bond_angles_degrees": [100.6, 103.2, 156.2], "iao_charge": -0.82, "iao_charge_in_the_clean_stack": -0.84}, {"atom": "Sn37", "bonds_angstrom": {"O68": 2.091, "O86": 2.188, "O84": 2.202}, "bond_angles_degrees": [79.3, 80.1, 114.3], "iao_charge": 0.82, "iao_charge_in_the_clean_stack": 0.83}], "new_bonds_angstrom": {"O89–H222": 0.98}, "broken_bonds_angstrom": {"Sn34–O89": 3.55, "Sn37–O89": 3.52}, "largest_move_of_a_host_atom_angstrom": {"within 5 Å": 1.93, "beyond": 0.26}, "included_correction_for_periodic_images_eV": 0.02, "near_atoms_angstrom": {"H222": [0.06, 0.0, 0.11], "O89": [0.19, -0.19, -0.84], "O200": [0.36, 0.52, 2.3], "Sn44": [-1.36, -1.73, -1.26], "Sn43": [1.81, 1.19, -1.31], "O174": [-2.88, -0.04, 1.7], "Al139": [1.48, -0.54, 3.07], "O84": [0.49, 2.18, -2.7], "O86": [-2.18, -0.37, -2.78], "O83": [0.03, -2.78, -2.57], "O96": [2.77, -0.27, -2.66], "O206": [3.16, -0.53, 2.29], "Al119": [0.23, 1.63, 3.68], "Sn47": [-3.59, 0.99, -1.71], "Sn46": [-1.11, 3.71, -1.48], "Sn37": [-0.97, 1.06, -3.91], "O68": [-2.24, 2.38, -2.91], "Sn34": [1.48, -1.66, -3.8], "O88": [2.69, -3.03, -2.82]}}, "change of HSE06's formation energy in a cell of twice the area, eV": -0.13, "higher_forms_without_the_electronic_search": {"HSE06": [{"eV_higher": 0.04, "net_spin_moment_mu_B": 0, "new_bonds_angstrom": {"O89–H222": 0.96}, "broken_bonds_angstrom": {"Sn37–O89": 3.49, "Sn38–O86": 2.67, "Sn46–O84": 2.69}}], "r²SCAN": [{"eV_higher": 0.04, "net_spin_moment_mu_B": 0, "new_bonds_angstrom": {"O89–H222": 0.97}, "broken_bonds_angstrom": {"Sn37–O89": 3.48, "Sn38–O86": 2.57, "Sn46–O84": 2.65}}, {"eV_higher": 0.16, "net_spin_moment_mu_B": 0, "new_bonds_angstrom": {"O88–H222": 0.97}, "broken_bonds_angstrom": {"Sn35–O88": 3.39, "Sn36–O71": 2.56}}, {"eV_higher": 0.19, "net_spin_moment_mu_B": 0, "new_bonds_angstrom": {"Sn44–H222": 1.71}}, {"eV_higher": 0.25, "net_spin_moment_mu_B": 0, "new_bonds_angstrom": {"Sn43–H222": 1.7}}, {"net_spin_moment_mu_B": 0, "new_bonds_angstrom": {"O83–H222": 0.97}, "broken_bonds_angstrom": {"Sn39–O83": 3.41}}, {"eV_higher": 0.36, "net_spin_moment_mu_B": 0, "new_bonds_angstrom": {"O96–H222": 0.97}, "broken_bonds_angstrom": {"Sn33–O96": 3.44, "Sn36–O94": 2.69}}, {"eV_higher": 0.4, "net_spin_moment_mu_B": 0, "new_bonds_angstrom": {"O83–H222": 0.99}, "broken_bonds_angstrom": {"Sn34–O83": 3.29, "Sn37–O89": 3.16, "Sn44–O83": 2.7}}, {"eV_higher": 0.52, "net_spin_moment_mu_B": 0, "new_bonds_angstrom": {"O89–H222": 0.97}, "broken_bonds_angstrom": {"Sn34–O89": 3.22}}]}}, {"charge": "0", "formation_energy_eV": {"HSE06": 0.94, "HISS": 1.16, "r²SCAN": 1.0}, "in_HSE06": {"net_spin_moment_mu_B": 1, "atoms": [{"atom": "H222", "bonds_angstrom": {"O89": 0.975}, "iao_charge": 0.39}, {"atom": "Sn37", "bonds_angstrom": {"O68": 2.185, "O86": 2.274, "O84": 2.293}, "bond_angles_degrees": [74.7, 75.7, 118.8], "iao_charge": 0.62, "iao_charge_in_the_clean_stack": 0.83}, {"atom": "Sn34", "bonds_angstrom": {"O88": 2.187, "O96": 2.261, "O83": 2.269}, "bond_angles_degrees": [74.1, 76.0, 116.0], "iao_charge_in_the_clean_stack": 0.83}, {"atom": "O89", "bonds_angstrom": {"H222": 0.975, "Sn43": 2.219, "Sn44": 2.243}, "bond_angles_degrees": [100.3, 102.2, 157.3], "iao_charge": -0.83, "iao_charge_in_the_clean_stack": -0.84}], "new_bonds_angstrom": {"O89–H222": 0.97}, "broken_bonds_angstrom": {"Sn34–O89": 3.48, "Sn37–O89": 3.33}, "largest_move_of_a_host_atom_angstrom": {"within 5 Å": 1.83, "beyond": 0.29}, "hirshfeld_spins": {"Sn37": 0.26, "Sn34": 0.25, "Sn29": 0.04}, "hyperfine_couplings_MHz": [{"atom": "Sn29", "isotope": "Sn-119", "isotropic": -954.8, "principal_values": [-983.1, -946.1, -935.3]}, {"atom": "Sn37", "isotope": "Sn-119", "isotropic": 587.8, "principal_values": [98.9, 824.6, 839.9]}, {"atom": "Sn30", "isotope": "Sn-119", "isotropic": -813.3, "principal_values": [-839.2, -805.2, -795.5]}, {"atom": "Sn31", "isotope": "Sn-119", "isotropic": -793.6, "principal_values": [-818.4, -786.1, -776.3]}], "localised_orbitals": [{"eV": 0.36, "spin": "up", "filling": 1.0, "largest_shares": {"Sn37": 0.2, "Sn34": 0.19, "Sn29": 0.04, "Sn30": 0.04}}], "included_correction_for_periodic_images_eV": 0.0, "near_atoms_angstrom": {"H222": [0.0, 0.0, 0.0], "O89": [0.13, -0.18, -0.95], "O200": [0.35, 0.54, 2.33], "Sn43": [1.81, 1.2, -1.39], "Sn44": [-1.36, -1.81, -1.33], "O174": [-2.89, -0.01, 1.74], "Al139": [1.48, -0.52, 3.08], "O84": [0.5, 2.27, -2.74], "O86": [-2.29, -0.5, -2.81], "O83": [0.01, -2.84, -2.64], "O96": [2.81, -0.21, -2.73], "O206": [3.16, -0.51, 2.31], "Al119": [0.23, 1.65, 3.69], "Sn46": [-1.04, 3.6, -1.55], "Sn47": [-3.58, 0.92, -1.73], "Sn37": [-0.88, 0.88, -3.94], "O68": [-2.22, 2.23, -2.87], "Sn34": [1.4, -1.55, -3.89], "O88": [2.69, -2.94, -2.8]}}, "change of HSE06's formation energy in a cell of twice the area, eV": -0.05, "higher_forms_without_the_electronic_search": {"r²SCAN": [{"eV_higher": 0.34, "net_spin_moment_mu_B": 1, "new_bonds_angstrom": {"O88–H222": 0.97}, "broken_bonds_angstrom": {"Sn35–O88": 3.35}}]}}, {"charge": "−1", "formation_energy_eV": {"HSE06": 1.27, "HISS": 1.32, "r²SCAN": 1.08}, "in_HSE06": {"net_spin_moment_mu_B": 0, "atoms": [{"atom": "H222", "bonds_angstrom": {"Sn43": 1.853}, "iao_charge": -0.23}, {"atom": "Sn43", "bonds_angstrom": {"H222": 1.853, "O89": 2.15, "O96": 2.19}, "bond_angles_degrees": [79.4, 83.2, 83.8], "iao_charge": 0.65, "iao_charge_in_the_clean_stack": 0.92}, {"atom": "O84", "bonds_angstrom": {"Sn36": 2.066, "Sn46": 2.107, "Sn37": 2.123}, "bond_angles_degrees": [110.1, 112.8, 128.0], "iao_charge": -0.87, "iao_charge_in_the_clean_stack": -0.84}, {"atom": "O94", "bonds_angstrom": {"Sn42": 2.008, "Sn36": 2.142, "Sn33": 2.153}, "bond_angles_degrees": [107.4, 110.8, 130.9], "iao_charge": -0.87, "iao_charge_in_the_clean_stack": -0.85}], "new_bonds_angstrom": {"Sn43–H222": 1.85}, "broken_bonds_angstrom": {"Sn43–O84": 3.18, "Sn43–O94": 3.17}, "largest_move_of_a_host_atom_angstrom": {"within 5 Å": 0.66, "beyond": 0.2}, "included_correction_for_periodic_images_eV": 0.06, "near_atoms_angstrom": {"H222": [1.65, -1.16, -0.55], "Sn43": [1.66, 0.6, -1.14], "O200": [0.29, 0.55, 2.42], "Sn44": [-1.13, -1.63, -1.62], "O89": [0.25, -0.14, -2.6], "O174": [-2.96, -0.02, 1.79], "Al139": [1.43, -0.52, 3.13], "O86": [-2.38, -0.44, -2.95], "O206": [3.12, -0.51, 2.38], "O83": [0.19, -2.81, -2.85], "O96": [3.02, -0.2, -2.66], "O84": [0.2, 2.67, -3.08], "Al119": [0.2, 1.66, 3.76], "Sn47": [-3.65, 0.85, -1.76], "Sn46": [-0.96, 3.7, -1.66], "Sn37": [-0.93, 1.1, -3.95], "O68": [-2.37, 2.23, -2.8], "O94": [3.11, 2.62, -3.11], "Sn36": [1.61, 3.87, -3.99], "Sn33": [4.28, 1.02, -3.95], "Sn42": [4.33, 3.69, -1.92]}}, "change of HSE06's formation energy in a cell of twice the area, eV": -0.03, "higher_forms_without_the_electronic_search": {"r²SCAN": [{"eV_higher": 0.09, "net_spin_moment_mu_B": 0, "new_bonds_angstrom": {"Sn45–H222": 1.86}, "broken_bonds_angstrom": {"Sn45–O67": 3.13, "Sn45–O71": 3.07}}, {"eV_higher": 0.71, "net_spin_moment_mu_B": 0, "new_bonds_angstrom": {"Sn34–Sn37": 3.19, "O89–H222": 0.98}, "broken_bonds_angstrom": {"Sn34–O89": 3.51, "Sn37–O89": 3.36}}]}}], "agreement_of_the_functionals": {"formation_energies_of_one_sign": "3 of 3"}, "run_times": ["r²SCAN relaxation in our DFT code (221 atoms): 80 s on 16 vCPUs (AMD EPYC).", "search of the defect's forms with the learned potential PET-MAD, 2 runs (222 atoms): 265 to 351 s each on 16 vCPUs (AMD EPYC).", "r²SCAN single point with a search for lower states in our DFT code (221 atoms): 106 s on 16 vCPUs (AMD EPYC).", "r²SCAN rough single points on the proposed forms in our DFT code, 5 runs (222 atoms): 113 to 140 s each on 16 vCPUs (AMD EPYC 9755, Intel Xeon 6975P-C).", "r²SCAN relaxation in our DFT code, 25 runs (221 to 222 atoms): 13 to 27 s each on one H100.", "relaxations with a learned potential, and not DFT, 6 runs (222 atoms): 8 to 17 s each on one shared H100.", "r²SCAN single point with a search for lower states in our DFT code, 3 runs (222 atoms): 12 to 14 s each on one H100.", "HSE06 relaxation in our DFT code (221 atoms): 338 s on 16 vCPUs (AMD EPYC).", "HSE06 single point with a search for lower states in our DFT code (221 atoms): 36 s on one H200.", "HSE06 relaxation in our DFT code, 8 runs (222 to 443 atoms): 18 to 92 s each on one H100.", "HSE06 single point with a search for lower states in our DFT code, 4 runs (222 atoms): 36 to 39 s each on one H100.", "HISS single point with a search for lower states in our DFT code, 3 runs (222 atoms): 50 to 52 s each on one H100.", "HISS single point with a search for lower states in our DFT code (221 atoms): 60 s on one H200.", "TASK single point with a search for lower states in our DFT code, 3 runs (222 atoms): 13 to 14 s each on one H100.", "TASK single point with a search for lower states in our DFT code (221 atoms): 124 s on 16 vCPUs (AMD EPYC)."]}